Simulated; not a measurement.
{"formula": "SrRhCu2", "space_group": "R-3m", "property": "electric field gradients and quadrupole couplings", "method": {"name": "r²SCAN", "program": "dft", "known_error": "In our tests on 74 crystals, 83 quadrupole couplings of various elements lay typically 10% from the measured ones, and within 25% four times in five, though small ones can be far off."}, "notes": ["The gradients are for atoms at rest. Vzz is the tensor's principal value of largest size. A coupling is the size of eQVzz/h, for the isotope's tabulated quadrupole moment Q (Stone, IAEA, INDC(NDS)-0833, 2021)."], "caution": "Some of these results are doubtful; see the notes after them.", "structure": {"cell": {"a": 4.245, "c": 15.38}, "sites": [["Sr", "3a", 0, 0, 0], ["Rh", "3b", 0, 0, 0.5], ["Cu", "6c", 0, 0, 0.19]], "relaxed_in": "r²SCAN", "starting_structure": "a calculated one from the Alexandria database"}, "values": {"sites": {"Sr": {"Vzz_1e21_V_per_m2": -8.26, "asymmetry": 0.0, "isotope": "87Sr", "quadrupole_coupling_size_MHz": 60.9, "highest_NQR_line_MHz": 10.2}, "Rh": {"Vzz_1e21_V_per_m2": 0.88, "asymmetry": 0.0}, "Cu": {"Vzz_1e21_V_per_m2": 4.24, "asymmetry": 0.0, "Vzz_axis": "along c", "isotope": "63Cu", "quadrupole_coupling_size_MHz": 22.5, "highest_NQR_line_MHz": 11.3}}}, "ground_state": {"method": "r²SCAN", "program": "dft", "energy_above_hull_meV_per_atom": 40, "magnetic_order": "none"}, "notes_on_the_results": {"notes": ["By Löwdin's projections, Cu's d orbitals hold 9.72 electrons, and dxy + dx²−y² − (dxz + dyz)/2 − dz² is −0.07, with z along the axis of Vzz. These counts move charge from anions to cations, so they compare only between sites with like neighbours, and to about 0.03 electron. A positive imbalance makes Vzz more positive, but uneven p orbitals, which aren't counted, often outweigh it.", "At Sr and Rh, a coarser mesh of k-points may change the gradient by up to a quarter, or by 0.04 × 10²¹ V/m² where it is small."]}, "run_times": {"this_property": ["r²SCAN single point with electric field gradients (4 atoms, 16,000 k-points): 24 s on 16 vCPUs (AMD EPYC).", "r²SCAN single point with electric field gradients (4 atoms, 5,292 k-points): 29 s on 4 vCPUs (AMD EPYC).", "r²SCAN single point (4 atoms, 3,125 k-points): 31 s on 4 vCPUs (AMD EPYC).", "Together these used 10 vCPU-minutes."]}}